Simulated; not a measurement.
{"material": "amorphous SiO₂/largely crystalline HfO₂ with an oxide layer of 50% Lu and 50% Pm", "family": "dipole layers between amorphous silica and largely crystalline hafnia", "design": {"dopant": "Lu", "codopant": "Pm", "share": 50}, "added_cations_1e14_per_cm2": {"Lu": 3.63, "Pm": 3.63}, "method": "Learned potentials made this structure. NEP89 quenched the two films, and PET-MAD relaxed them, and then, with every mass set to 25 u, melted the middle of the stack at 5000 K, held it at 3200 K for 4.5 ps, cooled it to 1400 K in 9 ps and then to 100 K, and relaxed it. r²SCAN in our DFT code at 500 eV (PAW, Γ point, dipole correction) then relaxed it for up to 12 steps, towards 0.12 eV/Å. Atoms tagged 0 stayed where the potentials put them, and those tagged 2 moved as one body. The undoped stacks' and crystalline oxides' values were calculated beforehand in our DFT code, with the same PAW files. A threshold shift is the vacuum step of a blank, which is the same stack with a layer of HfO₂, less this stack's. The learned potential is poor for open 4f shells, so it melted La in place of Pm, and only the DFT relaxation tells the two apart. There Pm is trivalent, with its 4f electrons held in the core, so their levels are left out of the gap.", "check_against_measurements": "This method missed its check: for six elements, differences between mean shifts were 0.32 V off, where 0.25 was allowed and predicting no change gives 0.44. That supports a large change's direction, and not its size. The other quantities are unchecked. No measured shift was compared for Lu. No measured shift was compared for Pm.", "limits": "There is no silicon channel, gate metal or fixed charge, and the layer was put at the interface by hand. The potentials have no explicit long-range electrostatics. PET-MAD's energies favour large dipoles more than r²SCAN's do, so it probably exaggerates differences between layers. The slab's free faces can set its gap. The melt's height is fixed by an assumed volume for each oxide, which the added thickness mostly repeats.", "note": "This is one small glass. Its step scatters from glass to glass by 0.6 to 1.2 V, depending on the layer, so only the mean of many is a prediction. A state's shares are as our DFT code divides it among the atoms, and another division would give other shares.", "caution": "Some of these results are doubtful; see the notes after them.", "zero_of_the_shifts": "The blank only adds HfO₂ to HfO₂, which should shift nothing, yet its vacuum step lies 0.26 ± 0.05 V from that of the stack with no layer, for an unknown cause. So the zero of these shifts is unsure by about that much, and those from the blank were mostly more negative than the measured ones.", "threshold_shift_of_all_cells_V": {"mean": -0.48, "standard_error": 0.073, "cells": 127, "mean_from_the_stack_with_no_layer": -0.215}, "r2SCAN": {"vacuum_step_hafnia_less_silica_eV": -0.779, "slab_gap_eV": 3.792, "highest_filled_state_shares": {"O": 0.94, "Si": 0.02, "Hf": 0.0, "Pm": 0.01, "Lu": 0.03}, "lowest_empty_state_shares": {"O": 0.53, "Si": 0.17, "Hf": 0.26, "Pm": 0.02, "Lu": 0.02}, "threshold_shift_V": -0.497, "largest_force_left_eV_per_angstrom": 0.432, "dopants": {"Lu": {"effective_coordination_number": 4.82, "oxygen_bond_angstrom": 2.203, "share_of_its_oxygens_on_Si": 0.95, "share_of_its_oxygens_on_Hf": 0.11}, "Pm": {"effective_coordination_number": 5.52, "oxygen_bond_angstrom": 2.386, "share_of_its_oxygens_on_Si": 0.57, "share_of_its_oxygens_on_Hf": 0.52}}, "Si_O_Si_bridges": 36, "oxygens_on_one_Si": 23, "O_O_bonds": 0}, "structure_from_the_learned_potentials": {"cell_angstrom": [10.5, 10.5, 29.0], "elements": "O O O O O O Si O Si Si Si O O O O O Si Si Si O O O O O O Si Si Si O O O Si O O O O Si O O O O Si O O O O Si Si O O Si Si O O Si O O O O O Si Si Si Si O O O Si O O O Si O O Hf O O Hf Hf Hf O O O Hf O O O O Hf O O O Hf O O Hf O O O O Hf O Hf O O Hf O O O O O O Hf Hf Hf O Hf Hf O O O Hf Hf O Hf O O O Hf O Hf O O O O O O O O Hf Hf O O Hf O Pm Pm Lu O O O Lu O Pm O O Pm O O Lu O O O Lu", "tags": "01000110010010111010110110011101111010000110111101110000110000011010101022221112112112212212212122211122122221112211111112221112121121212122221111111111111111111111", "positions_angstrom": [[2.609, 7.785, 8.065], [0.252, 2.645, 12.13], [5.663, 5.964, 8.282], [4.306, 8.141, 6.117], [8.296, 1.01, 5.953], [6.762, 6.845, 16.876], [9.507, 2.39, 11.128], [8.242, 5.737, 7.277], [5.286, 4.387, 8.216], [0.228, 3.207, 13.709], [10.488, 8.053, 6.231], [6.395, 3.799, 7.206], [3.065, 9.979, 14.283], [2.153, 3.563, 5.497], [3.188, 2.593, 11.466], [1.176, 9.755, 9.33], [2.704, 8.549, 14.982], [8.825, 5.439, 5.791], [1.267, 8.159, 8.909], [3.838, 4.085, 7.554], [4.195, 1.461, 9.203], [3.726, 10.24, 11.638], [0.274, 1.742, 5.787], [5.106, 3.803, 9.743], [3.471, 7.229, 14.317], [6.728, 1.001, 6.284], [0.624, 3.317, 6.031], [7.242, 7.151, 15.306], [7.594, 7.058, 9.572], [6.17, 10.365, 12.794], [6.477, 1.127, 7.912], [5.43, 0.449, 8.919], [5.043, 4.307, 12.953], [6.104, 0.038, 10.335], [1.39, 4.254, 14.112], [6.797, 8.0, 7.301], [0.63, 3.507, 9.185], [1.538, 8.068, 5.713], [9.853, 0.628, 7.981], [2.889, 5.972, 6.042], [6.051, 10.086, 5.86], [1.532, 5.947, 11.083], [1.22, 1.95, 9.359], [4.785, 4.361, 5.137], [4.12, 4.39, 15.5], [1.418, 4.646, 9.97], [4.778, 3.459, 14.314], [0.301, 0.596, 9.282], [9.567, 6.902, 5.493], [9.62, 3.356, 9.829], [5.221, 9.779, 11.585], [7.144, 7.425, 11.103], [9.976, 4.324, 5.461], [4.895, 9.647, 8.181], [7.15, 6.618, 8.094], [6.222, 2.207, 5.3], [8.867, 7.066, 15.09], [1.136, 7.277, 10.196], [7.487, 4.775, 5.028], [0.604, 3.731, 7.585], [3.409, 4.463, 6.02], [5.507, 8.925, 6.863], [6.265, 3.812, 5.586], [4.066, 2.676, 10.227], [8.067, 2.252, 11.812], [0.049, 7.833, 7.883], [5.579, 8.156, 11.365], [2.859, 7.511, 6.481], [0.461, 5.948, 12.258], [9.984, 9.557, 5.882], [6.935, 6.06, 11.904], [9.77, 0.587, 6.374], [9.012, 3.504, 21.958], [2.019, 8.755, 21.965], [7.263, 10.168, 22.444], [3.763, 1.109, 23.972], [1.787, 1.875, 18.235], [3.606, 0.641, 18.353], [2.082, 3.335, 19.829], [5.514, 2.256, 23.546], [0.746, 5.553, 16.366], [9.097, 10.496, 13.573], [3.768, 8.8, 23.923], [8.052, 0.044, 12.042], [3.77, 2.185, 14.136], [2.016, 6.033, 22.156], [7.265, 6.359, 23.968], [8.953, 4.52, 18.228], [7.264, 4.918, 22.442], [2.015, 3.505, 21.961], [4.04, 7.659, 19.181], [5.518, 3.502, 21.959], [3.764, 10.168, 22.447], [9.202, 7.036, 18.544], [9.014, 8.753, 21.962], [7.438, 5.879, 18.544], [0.266, 6.359, 23.97], [5.513, 0.781, 22.158], [7.265, 1.11, 23.968], [7.047, 7.48, 19.772], [0.297, 5.636, 18.244], [2.066, 4.489, 18.246], [9.014, 2.256, 23.543], [3.766, 3.55, 23.917], [1.186, 7.111, 19.192], [2.017, 7.504, 23.548], [2.015, 0.782, 22.157], [0.264, 1.11, 23.97], [3.766, 6.357, 23.968], [7.006, 2.299, 19.429], [3.477, 8.571, 16.438], [3.709, 4.604, 20.407], [0.265, 10.17, 22.446], [3.765, 4.918, 22.442], [2.27, 8.513, 19.829], [3.953, 2.227, 19.551], [7.5, 0.657, 18.318], [5.433, 3.636, 19.824], [7.336, 4.688, 20.329], [9.173, 9.805, 18.227], [5.545, 10.221, 18.334], [5.515, 7.505, 23.544], [2.015, 2.256, 23.546], [0.264, 8.801, 23.921], [5.503, 8.829, 19.831], [3.808, 9.99, 20.352], [0.291, 2.052, 20.319], [9.014, 0.78, 22.155], [0.3, 0.657, 18.916], [5.513, 8.753, 21.959], [8.931, 8.548, 19.814], [7.404, 9.972, 20.219], [5.515, 6.03, 22.153], [0.224, 4.579, 20.203], [7.262, 8.801, 23.918], [0.788, 1.852, 14.475], [7.265, 3.552, 23.92], [7.468, 0.551, 16.392], [0.262, 3.552, 23.917], [0.264, 4.92, 22.443], [9.015, 7.505, 23.547], [9.016, 6.032, 22.156], [0.219, 9.655, 20.344], [9.02, 3.253, 19.814], [9.244, 1.822, 18.329], [2.174, 3.193, 16.097], [9.242, 9.466, 15.505], [0.301, 6.208, 14.376], [1.939, 9.896, 18.414], [5.628, 4.908, 18.313], [9.745, 0.778, 10.581], [7.292, 4.331, 13.324], [9.32, 3.984, 13.953], [4.261, 6.411, 16.787], [8.127, 8.624, 11.543], [6.413, 6.048, 14.472], [5.458, 0.322, 15.199], [1.074, 8.265, 14.959], [6.257, 2.842, 14.599], [2.494, 1.056, 12.973], [3.079, 6.029, 11.467], [6.917, 8.719, 15.07], [4.019, 1.428, 16.671], [4.638, 6.378, 12.741]]}, "structure_after_r2SCAN": {"cell_angstrom": [10.5, 10.5, 29.0], "elements": "O O O O O O Si O Si Si Si O O O O O Si Si Si O O O O O O Si Si Si O O O Si O O O O Si O O O O Si O O O O Si Si O O Si Si O O Si O O O O O Si Si Si Si O O O Si O O O Si O O Hf O O Hf Hf Hf O O O Hf O O O O Hf O O O Hf O O Hf O O O O Hf O Hf O O Hf O O O O O O Hf Hf Hf O Hf Hf O O O Hf Hf O Hf O O O Hf O Hf O O O O O O O O Hf Hf O O Hf O Pm Pm Lu O O O Lu O Pm O O Pm O O Lu O O O Lu", "tags": "01000110010010111010110110011101111010000110111101110000110000011010101022221112112112212212212122211122122221112211111112221112121121212122221111111111111111111111", "positions_angstrom": [[2.609, 7.785, 8.065], [0.677, 2.498, 12.149], [5.663, 5.964, 8.282], [4.306, 8.141, 6.117], [8.296, 1.01, 5.953], [7.707, 6.798, 17.051], [9.867, 2.36, 11.24], [8.242, 5.737, 7.277], [5.286, 4.387, 8.216], [0.888, 2.998, 13.721], [10.488, 8.053, 6.231], [6.395, 3.799, 7.206], [3.88, 9.637, 14.661], [2.153, 3.563, 5.497], [3.557, 2.413, 11.736], [1.199, 9.679, 9.33], [3.39, 8.127, 15.084], [8.825, 5.439, 5.791], [1.278, 8.09, 8.917], [3.838, 4.085, 7.554], [4.333, 1.385, 9.39], [4.144, 9.98, 11.802], [0.274, 1.742, 5.787], [5.15, 3.787, 9.743], [3.791, 6.944, 13.99], [6.728, 1.001, 6.284], [0.624, 3.317, 6.031], [8.03, 6.995, 15.42], [7.715, 6.957, 9.55], [6.67, 10.236, 12.749], [6.477, 1.127, 7.912], [5.524, 0.379, 8.965], [5.684, 4.118, 13.028], [6.343, -0.127, 10.271], [2.113, 4.011, 14.032], [6.797, 8.0, 7.301], [0.824, 3.443, 9.153], [1.538, 8.068, 5.713], [9.853, 0.628, 7.981], [2.889, 5.972, 6.042], [6.051, 10.086, 5.86], [1.899, 5.818, 10.962], [1.378, 1.873, 9.206], [4.785, 4.361, 5.137], [4.904, 4.1, 15.584], [1.765, 4.503, 9.88], [5.514, 3.198, 14.357], [0.405, 0.561, 9.216], [9.567, 6.902, 5.493], [9.898, 3.35, 9.958], [5.654, 9.619, 11.61], [7.55, 7.311, 11.128], [9.976, 4.324, 5.461], [4.895, 9.647, 8.181], [7.15, 6.618, 8.094], [6.222, 2.207, 5.3], [9.635, 6.848, 15.097], [1.252, 7.119, 10.155], [7.487, 4.775, 5.028], [0.604, 3.731, 7.585], [3.409, 4.463, 6.02], [5.507, 8.925, 6.863], [6.265, 3.812, 5.586], [4.242, 2.62, 10.39], [8.475, 2.212, 12.006], [0.049, 7.833, 7.883], [6.005, 7.995, 11.439], [2.859, 7.511, 6.481], [1.004, 5.753, 12.274], [9.984, 9.557, 5.882], [7.459, 5.978, 12.001], [9.77, 0.587, 6.374], [10.371, 3.225, 21.85], [3.378, 8.476, 21.856], [8.622, 9.889, 22.335], [5.122, 0.83, 23.864], [3.111, 1.739, 18.071], [4.962, 0.427, 18.341], [3.41, 3.177, 19.685], [6.873, 1.977, 23.438], [1.72, 5.236, 16.341], [9.609, 10.294, 13.558], [5.127, 8.521, 23.815], [8.568, -0.099, 12.049], [4.504, 1.934, 14.298], [3.375, 5.754, 22.047], [8.624, 6.08, 23.859], [10.267, 4.308, 18.207], [8.623, 4.639, 22.334], [3.374, 3.226, 21.852], [5.277, 7.302, 19.161], [6.876, 3.223, 21.851], [5.123, 9.889, 22.338], [10.364, 6.84, 18.172], [10.373, 8.474, 21.853], [8.681, 5.644, 18.466], [1.625, 6.08, 23.861], [6.872, 0.502, 22.049], [8.624, 0.831, 23.86], [8.447, 7.155, 19.789], [1.489, 5.507, 18.258], [3.376, 4.469, 18.145], [10.372, 1.977, 23.435], [5.125, 3.272, 23.809], [1.962, 7.119, 19.476], [3.376, 7.225, 23.439], [3.374, 0.504, 22.048], [1.623, 0.832, 23.862], [5.125, 6.078, 23.86], [8.34, 1.988, 19.431], [4.066, 7.617, 16.496], [5.065, 4.376, 20.283], [1.624, 9.891, 22.338], [5.124, 4.639, 22.333], [3.573, 8.262, 19.711], [5.243, 1.982, 19.549], [8.799, 0.357, 18.306], [6.776, 3.326, 19.75], [8.647, 4.418, 20.229], [10.505, 9.55, 18.079], [6.856, 9.894, 18.329], [6.874, 7.226, 23.435], [3.374, 1.977, 23.437], [1.623, 8.522, 23.813], [6.844, 8.452, 19.735], [5.135, 9.658, 20.26], [1.648, 1.865, 20.16], [10.374, 0.501, 22.047], [1.64, 0.465, 18.76], [6.872, 8.474, 21.85], [10.404, 8.239, 19.654], [8.776, 9.642, 20.11], [6.874, 5.751, 22.045], [1.571, 4.373, 20.1], [8.621, 8.522, 23.81], [1.476, 1.649, 14.496], [8.624, 3.273, 23.811], [8.663, 0.313, 16.375], [1.621, 3.273, 23.808], [1.623, 4.641, 22.334], [10.374, 7.226, 23.438], [10.374, 5.753, 22.047], [1.54, 9.556, 20.241], [10.327, 2.985, 19.726], [10.522, 1.575, 18.244], [2.922, 3.138, 16.033], [10.102, 9.179, 15.444], [1.107, 5.972, 14.39], [3.303, 9.685, 18.332], [6.974, 4.521, 18.184], [9.975, 0.774, 10.581], [7.99, 4.258, 13.435], [10.031, 3.831, 14.101], [5.384, 5.869, 16.922], [8.568, 8.523, 11.433], [7.106, 5.829, 14.789], [6.732, 0.258, 15.134], [1.714, 8.098, 15.066], [7.028, 2.63, 14.573], [3.194, 0.676, 13.327], [3.486, 5.927, 11.164], [7.738, 8.55, 15.091], [5.488, 1.118, 16.693], [5.007, 6.107, 12.538]]}, "notes_on_the_results": {"known_limit": "Where our DFT code holds a lanthanide's 4f shell in the core, it uses pslibrary's PAW files with an added f projector. That projector was set by agreement with VASP, so a repeat in VASP isn't wholly independent. "}, "run_times": ["melt and quench of 2 cells with the learned potential PET-MAD, 64 runs (164 atoms): 2,799 to 5,466 s each on 4 vCPUs (AMD EPYC, Intel Xeon).", "r²SCAN relaxation in our DFT code, 128 runs (164 atoms): 192 to 1,588 s each on 16 vCPUs (AMD EPYC, Intel Xeon).", "HSE06 single point in our DFT code, 4 runs (164 atoms): 889 to 1,066 s each on 16 vCPUs (Intel Xeon)."]}